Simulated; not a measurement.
{"formula": "ScN", "space_group": "Fm-3m", "property": "electronic permittivity and Born charges", "method": {"name": "HSE06 perturbation theory, with the ions held, on the structure from r²SCAN", "program": "dft", "known_error": "In our tests of HSE06 on 19 crystals without moments, the electronic permittivity was typically 2% from the measured one, and at worst 35% too low."}, "notes": ["The indices and the reflectance, at normal incidence, hold well below the gap and above the vibrations, and the polarisability is by Clausius and Mossotti's relation.", "The structure's stability wasn't tested in HSE06."], "caution": "Some of these results are doubtful; see the notes after them.", "structure": {"cell": {"a": 4.498}, "sites": [["Sc", "4a", 0, 0, 0], ["N", "4b", 0.5, 0.5, 0.5]], "relaxed_in": "r²SCAN", "starting_structure": "a measured one from the Crystallography Open Database"}, "values": {"electronic_permittivity": 8.46, "refractive_index": 2.91, "principal_refractive_indices": [2.908, 2.908, 2.908], "birefringence": 0.0, "reflectance_below_the_gap": 0.238, "electronic_polarisability_Å3_per_formula_unit": 3.87, "electronic_permittivity_tensor": [[8.46, 0, 0], [0, 8.46, 0], [0, 0, 8.46]], "born_charges_e": [{"site": "Sc", "mean": 3.97}, {"site": "N", "mean": -3.97}]}, "measured": ["Measured on ScN (Fm-3m): electronic permittivity 8.3 (film, spectroscopic ellipsometry).", "Measured: refractive index 2.46."], "ground_state": {"method": "r²SCAN", "program": "dft", "energy_above_hull_meV_per_atom": 0, "magnetic_order": "none"}, "notes_on_the_results": {"notes": ["Where the gap without exact exchange is narrow or closed, as it is here, HSE06's electronic permittivity can be far off.", "The remaining notes are on the crystal's structure and ground state.", "In r²SCAN, a gap as narrow as this crystal's is often half the real one, or less."]}, "run_times": {"this_property": ["HSE06 single point (2 atoms, 7×7×7 k-mesh): 5 s on 16 vCPUs (AMD EPYC).", "HSE06 DFPT permittivity and Born charges with their ground state (2 atoms, 7×7×7 k-mesh, 8×8×8 k-mesh for the field's response in a reduced basis, 4×4×4 k-mesh for the exact exchange in that response): 37 s on 16 vCPUs (AMD EPYC).", "Together these used 11 vCPU-minutes."]}}